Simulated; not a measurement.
{"material": "Pbcn W₂C(010) on P4₂/mnm IrO₂(100)", "family": "joints between two conductors", "design": {"substrate": "IrO2", "film": "W2C", "fit": 1}, "method": "One abrupt interface between two stoichiometric slabs in vacuum, at 0 K, with the film strained to the substrate. Indices are on the axes of each space group's standard setting. Each crystal was relaxed beforehand in r²SCAN+rVV10 in VASP. The learned potential PET-MAD ranked its faces and endings, and with D3 chose the arrangement, and but for magnetic metals and some other magnets set the film's thinning and inner displacements and each slab's far face, which DFT holds as they are. r²SCAN+rVV10 in our DFT code (PAW, 480 eV, dipole correction) relaxed up to 6 Å on each side of the interface, and the same atoms of each slab alone, for up to three pairs of endings. The values are those of the pair with the highest work of separation less the cost of its two cuts, which is the potential's less what the bare slabs gain in DFT.", "check_against_measurements": {"summary": "The works were compared with published values for 30 pairs. The 6 pairs of solid elements, whose values rest on estimated surface energies, were 0.27 J/m² off (root mean square), but the 24 of a metal on a carbide, nitride or boride, mostly measured as liquid drops and then raised by 28% (the median by which the solid metals' calculated surface energies exceed their liquids' measured surface tensions), were 1.3 J/m² too high on average, and their differences hardly beat predicting none (1.15 against 1.26 J/m²). The work functions of 41 faces, nearly all of elements, were 0.31 eV off, and 0.11 eV too low on average. Works between other compounds, and the distance, are unchecked. About a fifth of the library was added after this comparison: most of its magnets, ordered alloys and semimetals, every crystal of over 24 atoms, and those with Pr, Nd or a noble gas.", "properties": {"work of separation": {"bar": "missed, with an error in a change of 1.18 J/m², against a bar of 0.45 and 1.44 for predicting no change", "least_change_taken_as_resolved": "1.45 J/m²"}, "contact potential": {"bar": "missed, with an error in a change of 0.41 eV, against a bar of 0.30 and 0.82 for predicting no change", "least_change_taken_as_resolved": "0.45 eV"}}}, "warnings": ["Nothing tests how far the two crystals would react in time, or whether this interface could be grown. Other faces, endings or oxygen contents can give very different values."], "substrate": {"formula": "IrO2", "space_group": "P4_2/mnm", "lattice_lengths_A": [4.47, 4.47, 3.159], "face": "(100)", "cells_in_the_ending": 1, "outer_planes_before_relaxing": "O, Ir at 0.9 Å, O at 1.7 Å, O at 2.2 Å", "on_the_relaxed_bare_face": "each element's outermost atom lies at a depth of 0.0 Å for O and 0.9 Å for Ir", "bare_work_function_eV": 6.18}, "film": {"formula": "W2C", "space_group": "Pbcn", "lattice_lengths_A": [4.705, 6.063, 5.194], "face": "(010)", "cells_in_the_ending": 1, "outer_planes_before_relaxing": "W₂C, W₂C at 1.6 Å", "on_the_relaxed_bare_face": "each element's outermost atom lies at a depth of 0.0 Å for C and 0.3 Å for W", "note": "The lattice lengths are the unstrained crystal's, and the bare levels the strained film's.", "bare_work_function_eV": 4.83}, "fit": "3 cells of W₂C(010) on 5 of IrO₂(100), with [100] along [010], in 70.6 Å² and 162 atoms; the film is strained by +1.4% and −5.0% in the plane and +2.3% along its normal", "values": {"work_of_separation_J_per_m2": 4.84, "shortest_distance_across_A": 1.96, "contact_potential_eV": -1.36}, "standard_errors": {"work_of_separation_J_per_m2": 0.04, "contact_potential_eV": 0.14, "shortest_distance_across_A": 0.01}, "definitions": {"work_of_separation_J_per_m2": "The energy to part the interface into two relaxed slabs, with the film still strained.", "shortest_distance_across_A": "The shortest distance between an atom of the substrate and one of the film.", "contact_potential_eV": "The film's work function less the substrate's, on the bare faces that join.", "standard_errors": "Rough allowances for tied endings, a field in a slab, charge in r²SCAN's bands or a semimetal's gap on the k-mesh. They aren't statistical, and leave out the method's own error."}, "search": ["the learned potential PET-MAD, with D3's dispersion, relaxed 32 placings of 2 pairs of endings, and has a work of separation of 4.57 J/m² for this one", "IrO₂ ends, before relaxing and in one cell of its face, in O, Ir at 0.9 Å, O at 1.7 Å, O at 2.2 Å", "W₂C ends, before relaxing and in one cell of its face, in W₂C, W₂C at 1.6 Å"], "other_endings": ["in the same DFT with W₂C ending in W₂C, W₂C at 1.5 Å, which ranks 0.13 J/m² behind: contact potential −1.64 eV and work of separation 4.77 J/m², with a bare work function of 4.54 eV for W₂C and W–O nearest across (its joined cell's furthest atom, of W, moved 0.41 Å)", "another pair of endings ties with the first, in this ranking or in the potential's alone, so its values could have come first"], "bonding": "shortest distance across 1.96 Å (W–O, the film's atom first); contacts within 1.17 times their covalent radii and 0.7 Å of both atoms' shortest: W–O 8.5 per nm² at 1.96–2.08 Å, C–Ir 4.2 per nm² at 2.18–2.48 Å, W–Ir 4.2 per nm² at 2.47–2.64 Å", "structure": {"cell_A": [[0.0, 4.47, 0.0], [-15.794, 0.0, 0.0], [0.0, 0.0, 38.4]], "symbols": "O Ir O O Ir O O Ir O O Ir O O Ir O O Ir O O Ir O O Ir O O Ir O O Ir O O Ir O O Ir O O Ir O O Ir O O Ir O O Ir O O Ir O O Ir O O Ir O O Ir O O Ir O O Ir O O Ir O O Ir O O Ir O O Ir O O Ir O O Ir O O Ir O O Ir O C W W W W C C W W W W C C W W W W C C W W W W C C W W W W C C W W W W C C W W W W C C W W W W C C W W W W C C W W W W C C W W W W C C W W W W C", "substrate_atoms": 90, "positions_from_the_learned_potential_A": [[-12.64, 1.66, 6.5], [-11.06, 2.2, 7.51], [-12.64, 3.12, 8.35], [-11.06, 0.89, 8.9], [-12.63, 0.01, 9.75], [-11.06, 3.61, 10.62], [-12.64, 1.38, 11.14], [-11.06, 2.24, 12.0], [-12.64, 3.09, 12.86], [-11.06, 0.85, 13.38], [-12.63, 4.47, 14.24], [-11.05, 3.59, 15.09], [-12.63, 1.35, 15.66], [-11.05, 2.27, 16.52], [-12.66, 3.18, 17.23], [-11.11, 1.03, 18.03], [-12.73, 0.11, 18.73], [-11.21, 3.52, 19.48], [-9.48, 1.66, 6.5], [-7.9, 2.2, 7.51], [-9.48, 3.12, 8.35], [-7.9, 0.89, 8.9], [-9.48, 0.01, 9.75], [-7.9, 3.61, 10.62], [-9.48, 1.38, 11.14], [-7.9, 2.24, 12.0], [-9.48, 3.09, 12.86], [-7.9, 0.85, 13.38], [-9.47, 4.47, 14.27], [-7.91, 3.56, 15.11], [-9.47, 1.34, 15.71], [-7.89, 2.24, 16.56], [-9.47, 3.21, 17.35], [-7.83, 0.94, 18.11], [-9.56, 0.09, 18.89], [-7.98, 3.42, 19.67], [-6.32, 1.66, 6.5], [-4.74, 2.2, 7.51], [-6.32, 3.12, 8.35], [-4.74, 0.89, 8.9], [-6.32, 0.01, 9.75], [-4.74, 3.61, 10.62], [-6.32, 1.38, 11.14], [-4.74, 2.24, 12.0], [-6.32, 3.09, 12.86], [-4.74, 0.85, 13.38], [-6.33, 4.45, 14.26], [-4.74, 3.57, 15.08], [-6.33, 1.32, 15.68], [-4.74, 2.22, 16.48], [-6.31, 3.16, 17.29], [-4.69, 0.87, 17.95], [-6.17, 4.38, 18.83], [-4.49, 3.27, 19.46], [-3.16, 1.66, 6.5], [-1.58, 2.2, 7.51], [-3.16, 3.12, 8.35], [-1.58, 0.89, 8.9], [-3.16, 0.01, 9.75], [-1.58, 3.61, 10.62], [-3.16, 1.38, 11.14], [-1.58, 2.24, 12.0], [-3.16, 3.09, 12.86], [-1.58, 0.85, 13.38], [-3.16, 4.45, 14.24], [-1.58, 3.57, 15.05], [-3.16, 1.32, 15.65], [-1.57, 2.24, 16.46], [-3.15, 3.15, 17.2], [-1.55, 0.96, 17.94], [-3.09, 0.03, 18.75], [-1.59, 3.3, 19.39], [-0.0, 1.66, 6.5], [-14.22, 2.2, 7.51], [-0.0, 3.12, 8.35], [-14.21, 0.89, 8.9], [-15.79, 0.01, 9.75], [-14.21, 3.61, 10.62], [-0.0, 1.38, 11.14], [-14.21, 2.24, 12.0], [0.0, 3.09, 12.86], [-14.21, 0.85, 13.38], [-15.79, 4.46, 14.23], [-14.21, 3.59, 15.06], [-0.0, 1.35, 15.62], [-14.23, 2.26, 16.45], [-0.01, 3.22, 17.2], [-14.29, 0.94, 17.91], [-0.01, 4.44, 18.78], [-14.21, 3.33, 19.45], [-13.07, 0.96, 31.9], [-14.79, 0.01, 31.61], [-0.81, 1.92, 31.61], [-12.17, 4.34, 30.2], [-13.96, 2.06, 30.21], [-15.7, 3.2, 30.21], [-13.07, 3.2, 28.66], [-0.79, 2.06, 28.65], [-14.81, 4.34, 28.66], [-13.95, 2.12, 27.1], [-12.18, 4.29, 27.11], [-15.7, 0.97, 27.09], [-13.09, 0.97, 25.57], [-14.83, 4.3, 25.55], [-0.78, 2.11, 25.54], [-12.2, 4.31, 24.03], [-13.95, 2.06, 23.97], [-15.7, 3.21, 23.98], [-13.07, 3.17, 22.42], [-0.73, 2.11, 22.38], [-14.8, 4.38, 22.49], [-13.89, 2.0, 20.87], [-12.03, 4.4, 21.08], [-15.63, 0.99, 20.71], [-7.8, 0.96, 31.9], [-9.53, 0.01, 31.61], [-11.34, 1.92, 31.61], [-6.91, 4.34, 30.2], [-8.69, 2.06, 30.21], [-10.43, 3.2, 30.21], [-7.8, 3.2, 28.66], [-11.32, 2.06, 28.65], [-9.55, 4.34, 28.66], [-8.69, 2.12, 27.1], [-6.92, 4.29, 27.11], [-10.43, 0.97, 27.09], [-7.8, 0.97, 25.61], [-9.55, 4.28, 25.59], [-11.34, 2.1, 25.58], [-6.89, 4.35, 24.08], [-8.7, 2.04, 24.06], [-10.46, 3.17, 24.05], [-7.81, 3.18, 22.59], [-11.25, 2.05, 22.45], [-9.54, 4.34, 22.61], [-8.64, 2.04, 21.01], [-6.98, 4.45, 21.17], [-10.21, 0.9, 20.82], [-2.54, 0.96, 31.9], [-4.26, 0.01, 31.61], [-6.08, 1.92, 31.61], [-1.64, 4.34, 30.2], [-3.43, 2.06, 30.21], [-5.17, 3.2, 30.21], [-2.54, 3.2, 28.66], [-6.05, 2.06, 28.65], [-4.28, 4.34, 28.66], [-3.42, 2.12, 27.1], [-1.65, 4.29, 27.11], [-5.17, 0.97, 27.09], [-2.52, 0.98, 25.54], [-4.26, 4.31, 25.56], [-6.04, 2.12, 25.57], [-1.66, 4.35, 23.94], [-3.38, 2.09, 23.93], [-5.13, 3.23, 24.03], [-2.58, 3.18, 22.31], [-6.03, 2.12, 22.51], [-4.3, 4.41, 22.48], [-3.64, 2.03, 20.77], [-1.67, 4.47, 20.97], [-5.31, 0.98, 20.78]], "relaxed_positions_A": [[-12.64, 1.66, 6.5], [-11.06, 2.2, 7.51], [-12.64, 3.12, 8.35], [-11.06, 0.89, 8.9], [-12.63, 0.01, 9.75], [-11.06, 3.61, 10.62], [-12.64, 1.38, 11.14], [-11.06, 2.24, 12.0], [-12.64, 3.09, 12.86], [-11.06, 0.85, 13.38], [-12.63, 4.47, 14.24], [-11.05, 3.59, 15.08], [-12.63, 1.35, 15.65], [-11.05, 2.26, 16.5], [-12.64, 3.18, 17.2], [-11.11, 1.03, 18.01], [-12.73, 0.07, 18.69], [-11.19, 3.5, 19.48], [-9.48, 1.66, 6.5], [-7.9, 2.2, 7.51], [-9.48, 3.12, 8.35], [-7.9, 0.89, 8.9], [-9.48, 0.01, 9.75], [-7.9, 3.61, 10.62], [-9.48, 1.38, 11.14], [-7.9, 2.24, 12.0], [-9.48, 3.09, 12.86], [-7.9, 0.85, 13.38], [-9.47, 4.47, 14.26], [-7.91, 3.58, 15.1], [-9.47, 1.35, 15.69], [-7.9, 2.23, 16.53], [-9.47, 3.18, 17.35], [-7.83, 0.94, 18.04], [-9.55, 0.1, 18.88], [-7.92, 3.42, 19.63], [-6.32, 1.66, 6.5], [-4.74, 2.2, 7.51], [-6.32, 3.12, 8.35], [-4.74, 0.89, 8.9], [-6.32, 0.01, 9.75], [-4.74, 3.61, 10.62], [-6.32, 1.38, 11.14], [-4.74, 2.24, 12.0], [-6.32, 3.09, 12.86], [-4.74, 0.85, 13.38], [-6.33, 4.46, 14.25], [-4.74, 3.59, 15.06], [-6.33, 1.34, 15.66], [-4.73, 2.23, 16.46], [-6.31, 3.16, 17.25], [-4.7, 0.92, 17.94], [-6.17, 4.4, 18.76], [-4.49, 3.32, 19.47], [-3.16, 1.66, 6.5], [-1.58, 2.2, 7.51], [-3.16, 3.12, 8.35], [-1.58, 0.89, 8.9], [-3.16, 0.01, 9.75], [-1.58, 3.61, 10.62], [-3.16, 1.38, 11.14], [-1.58, 2.24, 12.0], [-3.16, 3.09, 12.86], [-1.58, 0.85, 13.38], [-3.16, 4.46, 14.23], [-1.59, 3.59, 15.04], [-3.16, 1.35, 15.63], [-1.58, 2.25, 16.44], [-3.15, 3.17, 17.2], [-1.54, 1.0, 17.93], [-3.09, 0.1, 18.78], [-1.63, 3.32, 19.41], [-0.0, 1.66, 6.5], [-14.22, 2.2, 7.51], [-0.0, 3.12, 8.35], [-14.21, 0.89, 8.9], [-15.79, 0.01, 9.75], [-14.21, 3.61, 10.62], [-0.0, 1.38, 11.14], [-14.21, 2.24, 12.0], [0.0, 3.09, 12.86], [-14.21, 0.85, 13.38], [-15.79, 4.47, 14.23], [-14.21, 3.6, 15.05], [-0.0, 1.37, 15.61], [-14.23, 2.25, 16.44], [-0.01, 3.22, 17.18], [-14.3, 0.94, 17.89], [-0.01, 4.46, 18.76], [-14.25, 3.29, 19.4], [-13.06, 1.0, 31.89], [-14.79, 0.04, 31.61], [-0.81, 1.96, 31.6], [-12.17, 4.37, 30.2], [-13.95, 2.1, 30.2], [-15.7, 3.23, 30.2], [-13.06, 3.23, 28.66], [-0.79, 2.09, 28.65], [-14.81, 4.38, 28.65], [-13.95, 2.15, 27.1], [-12.18, 4.33, 27.1], [-15.69, 1.0, 27.08], [-13.08, 1.0, 25.56], [-14.81, 4.33, 25.54], [-0.79, 2.14, 25.53], [-12.19, 4.36, 24.0], [-13.95, 2.09, 23.95], [-15.69, 3.24, 23.97], [-13.07, 3.21, 22.37], [-0.77, 2.13, 22.44], [-14.78, 4.39, 22.48], [-13.94, 2.03, 20.87], [-12.03, 4.44, 21.05], [-15.65, 0.97, 20.7], [-7.8, 1.0, 31.89], [-9.53, 0.04, 31.61], [-11.34, 1.96, 31.6], [-6.91, 4.37, 30.2], [-8.69, 2.1, 30.2], [-10.43, 3.23, 30.2], [-7.8, 3.23, 28.66], [-11.32, 2.09, 28.65], [-9.54, 4.38, 28.65], [-8.68, 2.15, 27.1], [-6.91, 4.33, 27.1], [-10.43, 1.0, 27.08], [-7.8, 1.0, 25.61], [-9.54, 4.32, 25.59], [-11.34, 2.13, 25.57], [-6.9, 4.39, 24.05], [-8.69, 2.09, 24.04], [-10.45, 3.21, 24.04], [-7.82, 3.22, 22.53], [-11.31, 2.07, 22.49], [-9.53, 4.36, 22.59], [-8.67, 2.08, 20.96], [-6.95, 4.49, 21.12], [-10.21, 0.9, 20.81], [-2.53, 1.0, 31.89], [-4.26, 0.04, 31.61], [-6.07, 1.96, 31.6], [-1.64, 4.37, 30.2], [-3.42, 2.1, 30.2], [-5.17, 3.23, 30.2], [-2.53, 3.23, 28.66], [-6.05, 2.09, 28.65], [-4.28, 4.38, 28.65], [-3.42, 2.15, 27.1], [-1.65, 4.33, 27.1], [-5.17, 1.0, 27.08], [-2.52, 1.01, 25.54], [-4.25, 4.35, 25.55], [-6.05, 2.15, 25.57], [-1.64, 4.39, 23.93], [-3.4, 2.11, 23.93], [-5.13, 3.26, 24.01], [-2.59, 3.19, 22.31], [-6.07, 2.13, 22.55], [-4.27, 4.43, 22.47], [-3.59, 2.02, 20.74], [-1.64, 4.48, 20.99], [-5.29, 1.04, 20.79]], "largest_force_eV_per_A": 0.069}, "run_times": ["structure search with the learned potential PET-MAD and D3 (162 atoms): 322 s on 16 vCPUs (AMD EPYC).", "r²SCAN+rVV10 relaxation of a slab in our DFT code, 5 runs (72 to 162 atoms): 84 to 603 s each on 16 vCPUs (AMD EPYC).", "r²SCAN+rVV10 single point of a slab in our DFT code, 5 runs (72 to 162 atoms): 50 to 296 s each on 16 vCPUs (AMD EPYC)."]}